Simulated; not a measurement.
{"formula": "Sc2Ir3Zn", "space_group": "P-3m1", "property": "electric field gradients and quadrupole couplings", "method": {"name": "r²SCAN", "program": "dft", "known_error": "These runs use's own PAW data, which differ from the ground state's."}, "notes": ["The gradients are for atoms at rest. Vzz is the tensor's principal value of largest size. A coupling is the size of eQVzz/h, for the isotope's tabulated quadrupole moment Q (Stone, IAEA, INDC(NDS)-0833, 2021). A site's number counts its element's sites in the structure's order.", "Spin–orbit coupling is left out, which can move the gradients at and beside Ir. In our tests it moved some heavy elements' by next to nothing, and Bi's in Bi₂Se₃ by over half."], "caution": "Some of these results are doubtful; see the notes after them.", "values": {"sites": {"Sc": {"Vzz_1e21_V_per_m2": 0.71, "asymmetry": 0.0, "isotope": "45Sc", "quadrupole_coupling_size_MHz": 3.77, "highest_NQR_line_MHz": 0.809}, "Ir1": {"Vzz_1e21_V_per_m2": -7.54, "asymmetry": 0.0, "Vzz_axis": "along c (towards a neighbouring Zn)", "isotope": "191Ir", "quadrupole_coupling_size_MHz": 149, "highest_NQR_line_MHz": 74.4}, "Ir2": {"Vzz_1e21_V_per_m2": 11.1, "asymmetry": 0.0, "Vzz_axis": "along c (towards a neighbouring Sc)", "isotope": "191Ir", "quadrupole_coupling_size_MHz": 219, "highest_NQR_line_MHz": 110}, "Zn": {"Vzz_1e21_V_per_m2": -0.92, "asymmetry": 0.0, "isotope": "67Zn", "quadrupole_coupling_size_MHz": 2.71, "highest_NQR_line_MHz": 0.814}}}, "structure": {"cell": {"a": 4.459, "c": 5.392}, "sites": [["Sc", "2d", "1/3", "2/3", 0.1796], ["Ir", "1a", 0, 0, 0], ["Ir", "2d", "1/3", "2/3", 0.67], ["Zn", "1b", 0, 0, 0.5]], "relaxed_in": "r²SCAN", "starting_structure": "a guess, made by putting other elements into another crystal's structure, and relaxing or resizing it with learned potentials"}, "ground_state": {"method": "r²SCAN", "program": "dft", "energy_above_hull_meV_per_atom": 13, "magnetic_order": "none"}, "notes_on_the_results": {"notes": ["By Löwdin's projections in the DFT code, Ir1's d orbitals hold 8.20 electrons, and dxy + dx²−y² − (dxz + dyz)/2 − dz² is −0.03, with z along the axis of Vzz; Ir2's d orbitals hold 8.24 electrons, and dxy + dx²−y² − (dxz + dyz)/2 − dz² is +0.04, with z along the axis of Vzz. These counts move charge from anions to cations, so they compare only between sites with like neighbours, and to about 0.03 electron. A positive imbalance makes Vzz more positive, but uneven p orbitals, which aren't counted, often outweigh it.", "The gradient at Ir1 and Ir2 is less sure than the known error says.", "At Sc and Zn, a coarser mesh of k-points may change the gradient by up to a quarter, or by 0.04 × 10²¹ V/m² where it is small."]}, "run_times": {"this_property": ["r²SCAN single point with electric field gradients (6 atoms, 4,500 k-points): 48 s on 4 vCPUs (Intel Xeon).", "r²SCAN single point with electric field gradients on a coarser k-mesh as a check (6 atoms, 2,304 k-points): 51 s on 4 vCPUs (Intel Xeon).", "r²SCAN single point (6 atoms, 972 k-points): 15 s on 4 vCPUs (AMD EPYC).", "Together these used 7.6 vCPU-minutes."]}}